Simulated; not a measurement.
{"step": "AlH3(N(CH3)3)* → AlH2(N(CH3)3)* + H*", "covered_by": "Me-amd*, 4 in the cell, or 2.5 a nm²", "abbreviations": {"Me-amd": "N,N'-dimethylacetamidinate, C4H9N2"}, "face": "RuAl(100)", "about": "Part of a network of reactions for the thermal atomic layer deposition of RuAl on itself. The slab was cut from the crystal at rev-vdW-DF2's lattice (a = 2.993 Å), and is 8.8 Å thick, with its lowest 57% of atoms held and Al outermost. In rev-vdW-DF2 it had the lowest surface energy of 8 endings of 5 low-index faces that aren't polar, each in its smallest cell, at chemical potentials midway between those of the film's equilibria with its two neighbouring solids. In rev-vdW-DF2's tests of this slab with Cl, CO and an adatom, a finer k-mesh than the energies' moved an energy of adsorption by up to 0.02 eV (0.9%), a wider cell (where the site was the same) by 0.02 eV (0.9%), and more held layers by 0.02 eV (1.2%), where the percentages are of those energies' mean size.", "method": "Plane-wave PAW DFT in our DFT code. rev-vdW-DF2 made the structures and vibrations, from starts that learned potentials proposed, and r²SCAN+rVV10, optB88-vdW and RPBE are single points on those structures. optB88-vdW is close kin to rev-vdW-DF2, so their agreement shows little. RPBE has no dispersion, so it binds large fragments too weakly, to the slab and to each other. A star marks what is adsorbed. Energies are electronic, with no zero-point energy unless they say so. PET-MAD ran with D3 dispersion. The slab is Al72Ru54, with its lowest 72 atoms held, in a cell of 1.61 nm² by 27.5 Å, with a dipole correction. Its k-mesh is 2×2 shifted for structures and 3×3 for energies, which are extrapolated from a Gaussian smearing of 0.2 eV. Each energy had a search for lower electronic states. rev-vdW-DF2's also tested for a magnet, and the other methods have spin only where it found one. In a bond or a structure the slab's atoms are marked (s) and the layer's (l), and z is from the slab's highest atom under the layer alone. Atoms count as bonded within 1.22 times the sum of their covalent radii plus 0.1 Å, and hollows of different stacking aren't told apart. Wavenumbers are with the slab held still, so by the reduced mass the stretch of a bond to one of its atoms is too low, by up to about half where that atom is much the lighter. The layer is held still too, so the stretch of a heavy atom's bond to one of its light atoms can be several times too low. The layer's copies are spectators, and whatever the equation names is added to them. Every structure has that same count, which stay whole on the slab but are arranged anew, and its energy is taken against the layer alone, as its own search arranged it, which needn't be the lowest way. What is added can squeeze the spectators into the rest of a small cell, which can cost more than on a wide face at this coverage. Only a metal atom that is added, bare or in a complex, may bond to spectators, and not if one of its ligands is their like. Any other bond to one counts as another species, and so as another step. Whether such a layer would form, or last at a process's temperature, isn't tested here. Each reactant and product is at its lowest found, in a cell of its own with the whole layer. But AlH3(N(CH3)3)* was sought by landing the free molecule, so a lower form may lie behind a barrier. A path may pass through such a form, and the values still count from the given one.", "the_layer_alone_in_rev-vdW-DF2": {"copies_by_their_bonds": {"N to 1 Al (×2)": 4}}, "search": "The learned potential PET-MAD began 18 scans and 40 guesses with the bonds half made, tried tops in 64 further arrangements of the spectators, and refined the lowest. DFT tried 3 of its lowest paths, and a lower one may exist. Moves between sites, of the spectators too, are taken to be faster than the step.", "known_errors": ["Against 15 barriers of small molecules on Ru, Rh, Ir and NiAl, derived from measurements (three are those of functionals that match molecular beams, one of them RPBE), the mean absolute error was 0.41 eV (46% of the mean size) in rev-vdW-DF2, 0.50 (55%) in r²SCAN+rVV10, 0.35 (39%) in optB88-vdW and 0.16 (18%) in RPBE. On average rev-vdW-DF2 put the 7 from the gas 0.56 eV (77%) too low, the 5 splittings on the surface 0.29 eV (31%) too low and the 3 recombinations 0.28 eV (22%) too high. In rev-vdW-DF2, 29 differences between them of over 0.2 eV (0.87 on average) were 58% off, and 86% had the right sign. So rev-vdW-DF2 missed our pass mark (0.2 eV and 25%, with differences under 50% off and 85% right in sign). RPBE met it. Trends between faces are barely tested. No measured case had a halogen, a precursor or a large ligand, or was on Mo or a silicide.", "In all 26 whole reactions that were checked against tabulated enthalpies (of metal halides, carbonyls and RuO₄), all four methods put the way from the gaseous precursor to the film too far uphill, by a mean 1.6 to 1.9 eV a molecule (47% to 57% of the mean size). Their spread doesn't show this error, and how it's shared among the steps is unknown.", "That check is of clean faces. Among spectators only two values were checked, water's binding among O on Ru and CO's barrier to burning among O on Rh (with 0.44 of a layer, against the measured 0.5), and the mean absolute error was 0.18 eV (20% of the mean size) in rev-vdW-DF2, 0.33 (37%) in r²SCAN+rVV10, 0.18 (21%) in optB88-vdW and 0.27 (30%) in RPBE. These are too few for a pass.", "A lower arrangement may exist. A fragment that is no step's reactant has seldom had such a start.", "Of 161 random states and tops on covered faces, a search twice as long from another seed found one lower by over 0.1 eV for 29 (18%), by 1.12 eV at most, and only a higher one for 25. It found one for 1 of the 2 that had none.", "In 14 random cases with no spin in the narrower cells, VASP's r²SCAN+rVV10 gave the saddles' heights over their two ends within 0.008 eV of this program's on average (1.0% of their mean size), and 0.04 eV at worst."], "outcome": "The top is a saddle that was converged on DFT's forces, with a negative curvature along its mode. DFT relaxations from its two sides gave the structures before and after it. Those could stop at 0.05 eV/Å, so either may be a shelf and no true minimum.", "top_above_the_reactants_eV": {"covered": {"rev-vdW-DF2": 0.81, "r²SCAN+rVV10": 0.9, "optB88-vdW": 0.8, "RPBE": 0.87, "range": "0.10 eV, 12% of their mean size (0.10 eV without RPBE)"}, "clean": {"rev-vdW-DF2": 0.88, "r²SCAN+rVV10": 1.01, "optB88-vdW": 0.86, "RPBE": 0.84}}, "top_above_the_free_molecule_eV": {"covered": {"rev-vdW-DF2": -0.8, "r²SCAN+rVV10": -0.88, "optB88-vdW": -0.87, "RPBE": 0.95, "range": "1.83 eV, 209% of their mean size (0.08 eV without RPBE)", "signs": "differ, but only by RPBE's"}, "clean": {"rev-vdW-DF2": -1.23, "r²SCAN+rVV10": -1.32, "optB88-vdW": -1.21, "RPBE": -0.44}}, "rise_of_the_top_from_the_clean_face_eV": {"rev-vdW-DF2": 0.43, "r²SCAN+rVV10": 0.44, "optB88-vdW": 0.34, "RPBE": 1.39, "range": "1.05 eV, 162% of their mean size (0.10 eV without RPBE)", "signs": "agree"}, "rates": {"about": "By transition-state theory, at kT/h over the highest in free energy of the top and the two sides, with no tunnelling, diffusion or count of equivalent paths. Where two fragments meet, a constant is per site, and is to be multiplied by both coverages. The adsorbate's atoms vibrate harmonically on a rigid slab, with imaginary modes and those under 50 cm⁻¹ raised to that, which understates the entropy of what is loosely bound. They leave out the layer's own vibrations and the entropy of its arrangements. The products apart have no energy here, so no rise to them is counted.", "°C": [200, 300, 400], "forward": {"rev-vdW-DF2_zero_point_change_to_the_top_eV": -0.09, "rev-vdW-DF2_prefactor_over_the_top_at_300_°C_per_s": "6.5e+12", "log10_rate_constant_per_s": {"rev-vdW-DF2": [5.1, 6.5, 7.5], "r²SCAN+rVV10": [4.1, 5.6, 6.8], "optB88-vdW": [5.1, 6.5, 7.5], "RPBE": [4.4, 5.9, 7.0], "range": [1.0, 0.9, 0.7], "range_without_RPBE": [1.0, 0.9, 0.7]}}, "from_the_gas": {"about": "Of an ideal gas that is trapped at every collision, and then either leaves or takes this step, on 15 sites a nm². It assumes a free way to where the path begins, which may be a ready hole in the layer, so the real chance may be orders of magnitude lower.", "collisions_per_site_and_s_at_10_Pa": [8600.0, 7800.0, 7200.0], "log10_chance_per_collision_if_the_way_in_is_free": {"rev-vdW-DF2": [0.0, 0.0, -0.1], "r²SCAN+rVV10": [0.0, 0.0, 0.0], "optB88-vdW": [0.0, 0.0, 0.0], "RPBE": [-15.6, -13.8, -12.5], "range": [15.6, 13.8, 12.5], "range_without_RPBE": [0.0, 0.0, 0.1]}}}, "in_rev-vdW-DF2": {"apart": {"AlH3(N(CH3)3)*": "Al to 4 Al and 1 Ru; H to 1 Al (×3)", "H*": "H to 1 Al"}, "along_the_path": {"before": {"eV_against_the_top_on_the_structures_mesh": -0.81, "parting_Al1–H15_Å": 1.81, "bonded": "Al to 4 Al and 1 Ru; H to 1 Al (×3)"}, "top": {"eV_against_the_top_on_the_structures_mesh": 0.0, "parting_Al1–H15_Å": 3.58, "bonded": "Al to 4 Al and 1 Ru; H to 2 Al; H to 1 Al (×2)"}, "after": {"eV_against_the_top_on_the_structures_mesh": -0.3, "parting_Al1–H15_Å": 4.64, "bonded": "Al to 4 Al and 1 Ru; H to 1 Al (×3)"}}, "at_the_top": {"bonds_to_the_slab_Å": {"Al1–Ru(s)": [2.51], "Al1–Al(s)": [2.59, 2.62, 2.84, 2.9], "H15–Al(s)": [1.87, 1.98], "H16–Al(s)": [1.88], "H17–Al(s)": [1.85]}, "own_bonds_Å": {"Al1–N6": 2.15, "C2–N6": 1.48, "N6–C7": 1.48, "N6–C11": 1.48, "Al1–H16": 1.73, "Al1–H17": 1.73}, "bader_charge_e": -0.75, "bader_charges_e": {"Al1": 1.76, "C2": 0.27, "N6": -1.11, "C7": 0.29, "C11": 0.27}, "work_function_eV": {"the_layer_alone": 2.05, "with_it": 1.79}, "wavenumbers_cm-1": "118i 76 92 118 126 157 179 239 268 275 295 300 340 415 428 476 623 661 729 801 948 985 990 1038 1068 1074 1085 1104 1205 1230 1231 1364 1370 1381 1384 1417 1421 1423 1435 1443 1447 1460 2892 2899 2913 2971 2978 3005 3040 3044 3072", "to_the_nearest_spectators_Å": ["H12–H(l) 2.03", "H3–H(l) 2.20", "H15–H(l) 2.76"], "structure_Å": "Al1 0.00 0.00 1.39; C2 -0.41 -2.11 3.39; H3 0.58 -2.43 3.05; H4 -1.17 -2.52 2.70; H5 -0.59 -2.49 4.41; N6 -0.50 -0.63 3.37; C7 0.48 -0.06 4.31; H8 0.28 -0.41 5.34; H9 1.49 -0.36 4.01; H10 0.42 1.04 4.28; C11 -1.87 -0.25 3.80; H12 -1.95 0.84 3.85; H13 -2.59 -0.64 3.06; H14 -2.08 -0.68 4.80; H15 -3.33 -1.33 1.31; H16 0.02 1.69 1.75; H17 1.68 -0.26 1.71; Ru(s) -0.14 -0.17 -1.11; Al(s) -0.04 2.13 -0.08; Al(s) 2.16 -0.18 -0.08; Al(s) -2.43 -0.23 -0.07; Al(s) -0.08 -2.42 -0.21; Al(s) -4.23 -2.18 -0.10; H(l) -1.39 2.72 3.36; H(l) 2.48 -2.88 2.05; H(l) -4.96 -3.38 2.14"}}, "notes": ["Some of the clean face's values are from a cell of another width."], "doubts": ["The barrier to getting through the layer from the gas has no estimate here, and may be what limits this step."], "run_times": ["a search for a fragment's layers with the learned potential PET-MAD (246 atoms): 6,100 s on 16 vCPUs (AMD EPYC).", "anneals by molecular dynamics, and relaxations with a learned potential, and not DFT (186 atoms): 142 s on one shared H100.", "relaxations with a learned potential, and not DFT (186 atoms): 2 s on one shared H100.", "rev-vdW-DF2 relaxation of a slab in our DFT code, 4 runs (186 atoms): 394 to 580 s each on 16 vCPUs (AMD EPYC).", "rev-vdW-DF2 single point on a slab in our DFT code, with a search for lower electronic states, 3 runs (186 atoms): 67 to 484 s each on 16 vCPUs (AMD EPYC).", "a search for a fragment's poses with the learned potential PET-MAD (143 atoms): 1,242 s on 16 vCPUs (AMD EPYC).", "a search for a step's saddles with the learned potential PET-MAD, 2 runs (143 to 203 atoms): 2,850 to 5,266 s each on 16 vCPUs (AMD EPYC, Intel Xeon).", "a search for a fragment's poses among spectators with the learned potential PET-MAD (203 atoms): 3,340 s on 16 vCPUs (AMD EPYC).", "rev-vdW-DF2 search for a saddle and its ends in our DFT code, with the learned potential PET-MAD choosing the steps (203 atoms): 4,081 s on 16 vCPUs (Intel Xeon).", "r²SCAN+rVV10 single point on a slab in our DFT code, with a search for lower electronic states (186 atoms): 220 s on 16 vCPUs (AMD EPYC).", "optB88-vdW single point on a slab in our DFT code, with a search for lower electronic states (186 atoms): 398 s on 16 vCPUs (Intel Xeon).", "RPBE single point on a slab in our DFT code, with a search for lower electronic states (186 atoms): 143 s on 16 vCPUs (Intel Xeon).", "rev-vdW-DF2 single point on a slab in our DFT code, with a search for lower electronic states (203 atoms): 174 s on 32 vCPUs (AMD EPYC).", "r²SCAN+rVV10 single point on a slab in our DFT code, with a search for lower electronic states (203 atoms): 172 s on 32 vCPUs (AMD EPYC).", "optB88-vdW single point on a slab in our DFT code, with a search for lower electronic states (203 atoms): 114 s on 32 vCPUs (AMD EPYC).", "RPBE single point on a slab in our DFT code, with a search for lower electronic states (203 atoms): 88 s on 32 vCPUs (AMD EPYC).", "rev-vdW-DF2 force constants of an adsorbate by finite differences in our DFT code, 3 runs (203 atoms): 881 to 2,416 s each on 16 vCPUs (AMD EPYC, Intel Xeon)."]}